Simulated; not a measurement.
{"formula": "Nb2CrMn3", "space_group": "R-3m", "property": "optical response and colour of a metal", "method": {"name": "r²SCAN", "program": "dft", "known_error": "In our tests on 21 metals, its reflectance near 633 nm missed the measured one by 4 percentage points in the median, but by 19 to 28 in copper, TiN and AuAl₂, and in an earlier test by 38 in VN."}, "notes": ["The spectrum is that of independent particles, without local fields or spin–orbit coupling. The free electrons' damping isn't calculated, but taken as 0.1 eV. The transitions between bands are smeared by 0.1 eV, and their lifetimes, which would smooth peaks and dips, are left out.", "A reflectance is a flat surface's at normal incidence, and the colour is that of its mirror reflection in daylight. They and ε are means over polarisations. The film is free-standing and has that mean ε, and the sunlight is AM1.5G. The sphere is far smaller than the wavelength, and a value for a range is a mean over photon energy.", "These are the figures of the magnetic order that is given, and can change much with that order. The plasma energy and colour can be far off if the moments are false.", "The lowest plasmon is taken as the first energy at which ε₁ rises through zero with an ε₂ under 2, or under 5 if that zero is sharp. The strongest peak of energy loss can lie far higher. Over 8 eV ε₁ often grazes zero, so the plasmon can be many eV wide, and another zero could have counted. Its energy hasn't been tested against measurement.", "The remaining notes are on the crystal's structure and ground state.", "r²SCAN puts the magnetic metals Cr, Fe and Co too low in energy beside many of their compounds, so one that has been made can seem unstable, most of all where that element is among its competing phases.", "r²SCAN can give a metal moments that are too large, or that the real one lacks, and can choose the wrong order."], "values": {"unscreened_plasma_energy_of_free_electrons_eV": 3.35, "least_unscreened_plasma_energy_over_polarisations_eV": 3.18, "polarisation_of_plasmon_and_onset": "along c", "lowest_plasmon_eV": 9.85, "interband_onset_eV": null, "reflectance_percent": {"450 nm": 58, "550 nm": 58, "633 nm": 59, "650 nm": 59}, "permittivity_at_633_nm": {"ε1": 3.5, "ε2": 31}, "interband_ε2": {"0.5 eV": 70, "0.75 eV": 46, "1 eV": 37, "1.25 eV": 39, "1.5 eV": 36, "2 eV": 31, "3 eV": 21, "5 eV": 11}, "colour_CIELAB": {"L*": 81, "a*": 1, "b*": 0, "C*": 1}, "sunlight_absorbed_by_an_opaque_piece_percent": 40, "daylight_through_a_10_nm_film_percent": 15, "width_of_hyperbolic_range_eV": 0.0, "absorption_of_a_small_sphere_in_water_um2_per_um3": {"400 to 700 nm": 9.8, "700 to 1350 nm": 3.5}, "mean_interband_ε2_from_800_to_2500_nm": 42}, "structure": {"cell": {"a": 5.013, "c": 11.71}, "sites": [["Nb", "6c", 0, 0, 0.3747], ["Cr", "3a", 0, 0, 0], ["Mn", "9d", 0.5, 0, 0.5]], "relaxed_in": "r²SCAN", "starting_structure": "a calculated one from the Alexandria database"}, "ground_state": {"method": "r²SCAN", "program": "dft", "energy_above_hull_meV_per_atom": 48, "magnetic_order": "ferrimagnetic"}, "notes_on_the_results": {"notes": ["The free electrons' plasma energy is 3.35 eV (3.2 across c and 3.7 along c). The plasmon is given for light polarised along c, where the crystal conducts best. That polarisation's ε₁ first rises through zero at 0.88 eV, but with an ε₂ of 35 that is too damped to count as a plasmon. The lowest zero that is sharp, or has little loss, is the plasmon at 9.85 eV.", "For light polarised along c, the ε₂ of the transitions between bands is already over 1 at 0.3 eV, the lowest energy that is looked at, so no onset is given. A clear window, in which it stays under 1 just above the plasmon, is looked for only where the plasmon lies under 5 eV.", "At 633 nm, depending on the polarisation, it reflects 61% across c and 56% along c, a contrast of 4 points by the unrounded values.", "The absorption of a small sphere of it in water has no strong, clear peak between 0.5 and 5 eV, but rises to 38 μm² per μm³ by 5 eV. The sphere's plasmon needs ε₁ near −3.5 and a small ε₂.", "From 2.28 eV to 2.87 eV, ε₁ is negative for one polarisation and positive for another, and that is the widest of several such stretches. But to count as hyperbolic it has to be larger in size than ε₂ in both, and no such range is 0.05 eV wide. Within that stretch it comes nearest at 2.76 eV, where ε is −2.0 + 24i across c and 2.6 + 29i along c."]}, "run_times": {"this_property": ["r²SCAN single point with independent-particle optics (6 atoms, 10×10×10 k-mesh, 57 empty bands, k·p interpolation between the k-points, spin-polarised): 11 min on 4 vCPUs (AMD EPYC)."]}}